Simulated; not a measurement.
{"formula": "Ca10(PO4)6Se", "space_group": "P-3", "property": "surface energy and band edges", "of": {"face": "(0 0 0 1)", "termination": "Ca, with 3 O at 0.79 Å beneath it as cut"}, "method": {"name": "r²SCAN on a slab", "program": "dft"}, "notes": ["The cut isn't flat, but goes round some atoms.", "The cut breaks 15.4 Ca–O (2.34 to 2.41 Å) bonds per nm², for the two new faces together.", "The slab is bare and stoichiometric. A learned potential (PET-OMat) chose its cut and starting positions, from which r²SCAN relaxed it, with its middle held.", "The remaining notes are on the crystal's structure and ground state.", "The gap in r²SCAN is typically 20 to 30% too narrow, by our tests."], "caution": "Some of these results are doubtful; see the notes after them.", "structure": {"cell": {"a": 9.497, "c": 6.827}, "sites": [["Ca", "2d", "1/3", "2/3", 0.0124], ["Ca", "2d", "1/3", "2/3", 0.5204], ["Ca", "6g", 0.0128, 0.2626, 0.7496], ["P", "6g", 0.029, 0.4002, 0.2511], ["O", "6g", 0.0704, 0.3069, 0.4043], ["O", "6g", 0.0993, 0.3902, 0.0525], ["O", "6g", 0.1159, 0.5838, 0.302], ["O", "6g", 0.1569, 0.6734, 0.7551], ["Se", "1a", 0, 0, 0]], "relaxed_in": "r²SCAN", "starting_structure": "a measured one from the Crystallography Open Database", "slab": {"atoms": 123, "thickness_A": 20.5, "surface_cell": {"a": 9.5, "b": 9.5, "gamma": 120.0}}}, "values": {"surface_energy_J_per_m2": null, "ionisation_energy_eV": null, "electron_affinity_eV": null}, "ground_state": {"method": "r²SCAN", "program": "dft", "energy_above_hull_meV_per_atom": 0, "magnetic_order": "none"}, "notes_on_the_results": {"notes": ["More than 3.5 Å below the face, neighbouring atoms move 0.5 Å against each other as the slab relaxes, so it may no longer be a piece of this crystal. So its figures are unreliable, and none is given as a value."], "on_the_method": {"known_error": "None applies, since it gives no value."}}, "run_times": {"this_property": ["The learned potential PET-OMat, first guess at the structure, which DFT may not use (41 atoms): 14 s on 4 vCPUs (AMD EPYC).", "The learned potential PET-OMat, screening and relaxations of candidate slabs, 4 runs: from 6.1 min (at most 128 atoms, 1 face) to 24 min (at most 200 atoms, 6 faces) on 16 vCPUs (AMD EPYC), summing to 53 min.", "r²SCAN relaxation in a fixed cell, 6 runs (4 k-points, cell with vacuum): from 30 s (82 atoms, 7 steps) to 1.9 min (123 atoms, 8 steps) on 16 vCPUs, summing to 5.9 min.", "r²SCAN single point, 11 runs: from 12 s (41 atoms, 36 k-points) to 5.5 min (123 atoms, 30 k-points, cell with vacuum) on 16 vCPUs, summing to 14 min.", "r²SCAN single point, 2 runs (41 atoms, 30 k-points): 46 to 63 s each on 4 vCPUs (Intel Xeon).", "r²SCAN single point with band energies, 3 runs (123 atoms, cell with vacuum): from 78 s (9 k-points, bands at 6 k-points) to 5.4 min (6 k-points, bands at 14 k-points) on 16 vCPUs, summing to 8.2 min.", "r²SCAN single point with band energies, 2 runs (41 atoms, 12 k-points, bands at 1 k-point): 16 s each on 4 vCPUs (Intel Xeon).", "HSE06 single point with band energies (41 atoms, 12 k-points, bands at 1 k-point): 35 s on 16 vCPUs (AMD EPYC).", "HSE06 single point (82 atoms, 4 k-points, cell with vacuum): 6.1 min on 16 vCPUs (Intel Xeon).", "Together these used 24 vCPU-hours.", "These runs were for 4 cuts of its faces together."]}}